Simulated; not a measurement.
{"formula": "HoNiAl", "space_group": "P-62m", "property": "optical response and colour of a metal", "method": {"name": "r²SCAN", "program": "our DFT code", "known_error": "In our tests on 21 metals, its reflectance near 633 nm missed the measured one by 4 percentage points in the median, but by 19 to 28 in copper, TiN and AuAl₂, and in an earlier test by 38 in VN."}, "notes": ["The spectrum is that of independent particles, without local fields or spin–orbit coupling. The free electrons' damping isn't calculated, but taken as 0.1 eV. The transitions between bands are smeared by 0.1 eV, and their lifetimes, which would smooth peaks and dips, are left out.", "A reflectance is a flat surface's at normal incidence, and the colour is that of its mirror reflection in daylight. They and ε are means over polarisations. The film is free-standing and has that mean ε, and the sunlight is AM1.5G. The sphere is far smaller than the wavelength, and a value for a range is a mean over photon energy. The dip is the lowest clear local minimum from 390 to 750 nm, and its place is only rough.", "The 4f electrons of Ho are held in the core, so every transition from or to them is missing.", "The lowest plasmon is taken as the first energy at which ε₁ rises through zero with an ε₂ under 2, or under 5 if that zero is sharp. The strongest peak of energy loss can lie far higher. Over 8 eV ε₁ often grazes zero, so the plasmon can be many eV wide, and another zero could have counted. Its energy hasn't been tested against measurement.", "The remaining notes are on the crystal's structure and ground state.", "A real form can lie above another if it is made at high pressure or temperature. DFT can also misrank two forms, as r²SCAN puts rutile above anatase, and hcp Co above bcc.", "Ho is calculated as trivalent, with its 4f electrons held in the core, so their moment and levels are left out. Its PAW file is pslibrary's, regenerated with an added f projector that was set by agreement with VASP."], "caution": "The crystal's structure or ground state is in some doubt; see the notes after the results.", "values": {"unscreened_plasma_energy_of_free_electrons_eV": 4.06, "least_unscreened_plasma_energy_over_polarisations_eV": 3.3, "polarisation_of_plasmon_and_onset": "along c", "lowest_plasmon_eV": 15.34, "interband_onset_eV": null, "reflectance_percent": {"450 nm": 54, "550 nm": 55, "633 nm": 51, "650 nm": 49}, "permittivity_at_633_nm": {"ε1": 4.7, "ε2": 20}, "dip_in_reflectance": {"wavelength_nm": 690, "reflectance_percent": 48}, "interband_ε2": {"0.5 eV": 51, "0.75 eV": 38, "1 eV": 30, "1.25 eV": 25, "1.5 eV": 15, "2 eV": 21, "3 eV": 13, "5 eV": 7.2}, "colour_CIELAB": {"L*": 79, "a*": -4, "b*": 0, "C*": 4}, "sunlight_absorbed_by_an_opaque_piece_percent": 41, "daylight_through_a_10_nm_film_percent": 21, "width_of_hyperbolic_range_eV": 0.0, "absorption_of_a_small_sphere_in_water_um2_per_um3": {"400 to 700 nm": 15, "700 to 1350 nm": 6.9}, "mean_interband_ε2_from_800_to_2500_nm": 31}, "structure": {"cell": {"a": 6.956, "c": 3.787}, "sites": [["Ho", "3f", 0.4181, 0, 0], ["Ni", "1a", 0, 0, 0], ["Ni", "2d", "1/3", "2/3", 0.5], ["Al", "3g", 0.7645, 0, 0.5]], "relaxed_in": "r²SCAN", "starting_structure": "a calculated one from the Materials Project"}, "ground_state": {"method": "r²SCAN", "program": "our DFT code", "energy_above_hull_meV_per_atom": 7, "magnetic_order_without_4f_moments": "none"}, "notes_on_the_results": {"notes": ["The free electrons' plasma energy is 4.06 eV (3.3 across c and 5.3 along c). The plasmon is given for light polarised along c, where the crystal conducts best. That polarisation's ε₁ first rises through zero at 1.43 eV, but with an ε₂ of 12 that is too damped to count as a plasmon. The lowest zero that is sharp, or has little loss, is the plasmon at 15.34 eV.", "Up to 8 eV, the mean ε₂ of the transitions between bands has a local peak of 22 at 2.2 eV. For light polarised along c, the ε₂ of the transitions between bands is already over 1 at 0.3 eV, the lowest energy that is looked at, so no onset is given. A clear window, in which it stays under 1 just above the plasmon, is looked for only where the plasmon lies under 5 eV.", "At 633 nm, depending on the polarisation, it reflects 49% across c and 54% along c, a contrast of 6 points by the unrounded values.", "The absorption of a small sphere of it in water has no strong, clear peak between 0.5 and 5 eV, but rises to 72 μm² per μm³ by 5 eV. The sphere's plasmon needs ε₁ near −3.5 and a small ε₂.", "From 1.43 eV to 1.72 eV, ε₁ is negative for one polarisation and positive for another, and that is the widest of several such stretches. But to count as hyperbolic it has to be larger in size than ε₂ in both, and no such range is 0.05 eV wide. Within that stretch it comes nearest at 1.57 eV, where ε is −5.1 + 16i across c and 4.9 + 14i along c.", "The remaining notes are on the crystal's structure and ground state.", "The crystal lies 7 meV per atom above another structure of this formula, one built by analogy with a form of HoNiGa, in space group Pnma."]}, "run_times": {"this_property": ["Our DFT code, r²SCAN single point with independent-particle optics (9 atoms, 588 k-points, 78 empty bands): 22 min on 4 vCPUs (AMD EPYC)."]}}